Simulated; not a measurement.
{"film": "amorphous InGaZnO₄", "guest": "Mn", "charge": "+4", "method": "Plane-wave PAW DFT in our DFT code, at Γ, in fixed periodic cells with one added atom of the guest. Many starts were proposed by a learned potential, and r²SCAN found every structure here, with a cutoff of 330 eV, coarse grids and a held total spin. Energies are single points at those structures, with a free spin and the program's search for lower electronic states, in r²SCAN, r²SCAN+rVV10 and PBEsol at 570 eV, and in HSE06 and DD-PBE0 at 510 eV. (The cutoffs are smooth, and the program's warnings quote their upper ends, 10% higher.) Another method may prefer another site, spin or path than r²SCAN's. DD-PBE0 is PBE0 with 1/ε∞ of exact exchange, here 0.25. A full shell with a wide gap was tested for a magnetic state only in r²SCAN. There is no spin–orbit coupling, and no thermal or zero-point term. A cell's highest filled and lowest empty Kohn–Sham levels are given where they lie at the guest, shifted for its images, which can put them outside the gap.", "cells": "The film is modelled by 6 periodic cells, with no surface, which were chosen from 8 for a low energy and a wide gap. First the learned potential PET-MAD-S 1.6 quenched them from the melt at a median rate of about 60 K/ps, with springs to keep hot anions from pairing. r²SCAN, in an earlier build of our DFT code, then aged each by keeping whichever of over 100 local disturbances lowered it, and r²SCAN+rVV10 relaxed it to zero stress. This record uses 3 of them.", "check_against_measurements": "This film and charge haven't been checked. In the method's main check, which it missed, singly charged ions' barriers in SiO₂ and As₂Se₃ were about a quarter too low. Six looser comparisons were from 56% too low to 31% too high, and four disputed or doubtful measurements were missed by factors of 2 to 9.", "known_errors": "Cells' barriers scatter by a median 21% of their mean. A missed chain leaves a barrier too high, and a missed site too low. Searched twice as hard from another seed, 11 barriers under 2.8 eV moved by a mean of 7% (37% at worst). Higher ones are usually too high: 11 moved by a mean of 12% (39% at worst), mostly downwards. The RPA, at r²SCAN's structures, differed from 113 full shells' barriers by a mean of 4%, and VASP's r²SCAN from 14 barriers by 1%. In cells four times as large, 9 barriers at charge +1 moved by a mean of 1.4%, and 3 other saddles weren't found again. Real films have rarer and deeper traps, and other defects, than a few small cells do.", "film_alone": {"atoms_in_a_cell": {"Ga": 15, "In": 15, "O": 60, "Zn": 15}, "density_g_per_cm3": 6.12, "r²SCAN_permittivity_at_Γ_as_a_median_of_three_cells": {"static": 12.6, "optical": 3.97}, "gap_at_Γ_eV": {"r²SCAN": 1.51, "r²SCAN+rVV10": 1.47, "PBEsol": 0.96, "HSE06": 2.66, "DD-PBE0": 3.38}}, "definitions": "A cell's barrier is the highest top on the lowest chain of hops found that takes the guest from its lowest site to a site at least 10 Å away, and counts from the lowest site. The search, in r²SCAN, pulled the guest from the low sites in many directions, ran elastic bands between some of them, converged the saddles that mattered, and relaxed to both sides of each. The other methods were run only at the first site and r²SCAN's one or two highest tops, so they can miss their own highest. It's that atom's own barrier, with no field and no other defect. The charge is the whole cell's, and the barrier has no correction for its images. The film's strain energy is that of its atoms as they stand, with the guest taken away, over the untouched film. Its lasting change compares the last site with the first, each emptied and relaxed. Two of the film's atoms count as bonded up to 0.33 Å over their covalent radii's sum, unless both are Si, Ge, B or P and they share two or more N, O or C neighbours. A bond is listed as broken or made only if their distance also changes by over 0.5 Å, and a metal's contacts with metals, Si or Ge aren't listed.", "this_charge's_mean_energy_over_the_stablest_at_mid-gap_eV": {"r²SCAN": 0.31, "HSE06": 0.67}, "methods_spread_percent_of_r²SCAN's": 6, "methods_agree_on_the_cells'_order": false, "rates": {"about": "log₁₀ of the rate a second of such a move, from each method's mean barrier, with an assumed prefactor of 10¹³ a second, no field, and the film and the charge unchanged. An error of 0.2 eV is 1.5 powers of ten at 400 °C.", "100 °C": {"r²SCAN": -40.6, "r²SCAN+rVV10": -40.6, "PBEsol": -41.3, "HSE06": -38.3, "DD-PBE0": -38.3, "r²SCAN's_slowest_and_fastest_cells": [-43.9, -37.9]}, "400 °C": {"r²SCAN": -16.7, "r²SCAN+rVV10": -16.7, "PBEsol": -17.1, "HSE06": -15.5, "DD-PBE0": -15.5, "r²SCAN's_slowest_and_fastest_cells": [-18.5, -15.2]}}, "by_cell": {"cell 1": {"search": "11 paths that a learned potential proposed, 399 pulls and 18 bands met 343 sites and 56 converged saddles, in 22,562 force calls, of which the last 4,649 gained little or nothing.", "r²SCAN": {"lowest_site": {"film's_bonds_changed": {"broken": {"Ga–O": 2, "In–O": 3, "Zn–O": 7}, "made": {"Ga–O": 5, "In–O": 5, "Zn–O": 5}}, "guest's_Bader_charge_e": 1.98, "cell's_moment_μB": 3.0, "guest's_Hirshfeld_moment_μB": 2.77, "film's_strain_energy_eV": 8.12}, "highest_top": {"distance_from_the_lowest_site_Å": 3.6, "film's_bonds_changed_since_then": {"broken": {"Ga–O": 6, "In–O": 5, "Zn–O": 5}, "made": {"Ga–O": 3, "In–O": 3, "Zn–O": 8}}, "neighbours_Å": "O 1.84, O 1.92, O 1.94, O 2.12, O 2.41", "guest's_Bader_charge_e": 1.74, "cell's_moment_μB": 3.0, "guest's_Hirshfeld_moment_μB": 3.64, "film's_strain_energy_eV": 6.5, "atoms_within_3.6_Å_of_the_guest_xyz": "O -1.22 -1.38 0.14; O 1.22 -0.96 1.12; O -0.46 0.31 -1.86; O 0.18 1.89 0.94; O 2.18 0.46 -0.91; In 2.07 1.02 1.38; Zn -0.51 -2.12 1.83; O -2.45 0.76 1.33; Zn -0.86 -2.39 -1.40; Ga 1.24 0.82 -2.56; Zn -3.07 -0.45 -0.07; Zn -1.89 1.67 -1.84; Zn 2.66 -1.53 -0.69; O 1.26 -2.53 -1.58; O -0.91 -0.91 3.29"}, "hops": [{"top_is": "the highest point of a pull or a band, as no saddle converged", "neighbours_at_the_top_Å": "O 1.74, O 1.77, O 1.79, O 1.82", "next_site_eV": 0.44, "neighbours_there_Å": "O 1.88, O 1.89, O 1.90, O 1.92, O 1.94, O 2.03", "guest_moves_Å": 1.6, "film's_largest_move_Å": 1.4, "lesser_sites_passed": 1}, {"top_eV": 4.21, "neighbours_at_the_top_Å": "O 1.84, O 1.92, O 1.94, O 2.12, O 2.41", "next_site_eV": 0.65, "guest_moves_Å": 4.9, "film's_largest_move_Å": 2.4, "lesser_sites_passed": 7}, {"top_eV": 3.45, "next_site_eV": 1.69, "guest_moves_Å": 2.7, "film's_largest_move_Å": 2.5, "lesser_sites_passed": 4}, {"top_eV": 3.04, "neighbours_at_the_top_Å": "O 1.65, O 1.69, O 1.73", "next_site_eV": 1.0, "neighbours_there_Å": "O 1.78, O 1.85, O 1.85, O 1.95, O 2.13, O 2.13", "guest_moves_Å": 2.9, "film's_largest_move_Å": 1.6, "lesser_sites_passed": 7}, {"top_eV": 3.4, "next_site_eV": 1.58, "neighbours_there_Å": "O 1.84, O 1.88, O 1.94, O 1.95, O 2.01, O 2.05", "guest_moves_Å": 2.6, "film's_largest_move_Å": 1.5, "lesser_sites_passed": 1}, {"top_eV": 3.36, "neighbours_at_the_top_Å": "O 1.64, O 1.74, O 1.79", "next_site_eV": 2.01, "neighbours_there_Å": "O 1.66, O 1.80, O 1.87, O 1.89", "guest_moves_Å": 2.0, "film's_largest_move_Å": 1.6}], "film's_bonds_changed_at_the_end": {"broken": {"Ga–O": 7, "In–O": 5, "Zn–O": 6}, "made": {"Ga–O": 1, "In–O": 2, "Zn–O": 8}}, "lasting_change_in_the_film_eV": -0.12}}, "cell 2": {"search": "14 paths that a learned potential proposed, 554 pulls and 23 bands met 435 sites and 63 converged saddles, in 32,509 force calls, of which the last 4,762 gained little or nothing. It had gone on from a lower site that was found after it first ended.", "r²SCAN": {"lowest_site": {"film's_bonds_changed": {"broken": {"Zn–O": 6}, "made": {"Zn–O": 5}}, "neighbours_Å": "O 1.76, O 1.83, O 1.86, O 1.89, O 1.91", "guest's_Bader_charge_e": 1.94, "cell's_moment_μB": 3.0, "guest's_Hirshfeld_moment_μB": 2.68, "lowest_empty_level": {"over_the_film's_valence_edge_eV": 0.32, "share_on_the_guest": 0.52}, "film's_strain_energy_eV": 6.55}, "highest_top": {"distance_from_the_lowest_site_Å": 9.0, "film's_bonds_changed_since_then": {"broken": {"Ga–O": 3, "In–O": 8, "Zn–O": 13}, "made": {"Ga–O": 2, "In–O": 8, "Zn–O": 11}}, "neighbours_Å": "O 1.74, O 1.85, O 1.89, O 1.90, O 2.41, O 2.59", "guest's_Bader_charge_e": 1.9, "cell's_moment_μB": 3.0, "guest's_Hirshfeld_moment_μB": 2.82, "lowest_empty_level": {"over_the_film's_valence_edge_eV": 0.18, "share_on_the_guest": 0.5}, "film's_strain_energy_eV": 8.68}, "hops": [{"top_eV": 3.12, "top_is": "the highest point of a pull or a band, as no saddle converged", "neighbours_at_the_top_Å": "O 1.80, O 1.88, O 1.94, O 2.09", "next_site_eV": 1.37, "guest_moves_Å": 2.9, "film's_largest_move_Å": 1.2, "lesser_sites_passed": 3}, {"top_eV": 2.28, "neighbours_at_the_top_Å": "O 1.74, O 1.83, O 1.86, O 1.88, O 2.44", "next_site_eV": 1.57, "guest_moves_Å": 1.9, "film's_largest_move_Å": 1.9, "lesser_sites_passed": 2}, {"top_eV": 2.48, "next_site_eV": 1.02, "guest_moves_Å": 3.8, "film's_largest_move_Å": 2.1, "lesser_sites_passed": 4}, {"top_eV": 2.75, "neighbours_at_the_top_Å": "O 1.74, O 1.76, O 1.82, O 1.89", "next_site_eV": 1.6, "neighbours_there_Å": "O 1.80, O 1.81, O 1.87, O 1.90, O 2.02, O 2.49", "guest_moves_Å": 0.9, "film's_largest_move_Å": 1.7, "lesser_sites_passed": 2}, {"top_eV": 3.77, "neighbours_at_the_top_Å": "O 1.74, O 1.85, O 1.89, O 1.90, O 2.41, O 2.59", "next_site_eV": 2.58, "neighbours_there_Å": "O 1.80, O 1.89, O 1.92, O 1.95, O 2.00, O 2.00", "guest_moves_Å": 2.9, "film's_largest_move_Å": 1.6, "lesser_sites_passed": 3}, {"top_eV": 3.45, "neighbours_at_the_top_Å": "O 1.73, O 1.75, O 1.80, O 1.85", "next_site_eV": 3.21, "neighbours_there_Å": "O 1.75, O 1.76, O 1.79, O 1.82", "guest_moves_Å": 1.4, "film's_largest_move_Å": 1.5, "lesser_sites_passed": 1}], "film's_bonds_changed_at_the_end": {"broken": {"Ga–O": 3, "In–O": 12, "Zn–O": 13}, "made": {"Ga–O": 2, "In–O": 8, "Zn–O": 12}}, "lasting_change_in_the_film_eV": -0.15}}}, "doubts": ["Some of these results are doubtful; see the notes after them."], "notes_on_the_results": {"doubts": ["At the highest top in cell 1, in r²SCAN, r²SCAN+rVV10 and PBEsol, a hole lies in the film, or in a new bond between its anions.", "At the highest top in cell 1, in HSE06 and DD-PBE0, much of the spin lies in the film, away from the guest.", "At the highest top in cell 3, in r²SCAN, r²SCAN+rVV10, PBEsol and HSE06, a hole lies in the film, or in a new bond between its anions.", "At the highest top in cell 3, in DD-PBE0, much of the spin lies in the film, away from the guest."]}, "run_times": ["further relaxations at one charge, in r²SCAN at the searches' cutoff, in our DFT code, 3 runs (106 atoms): 206 to 270 s each on one H100.", "a stretch of the search for hops, in r²SCAN at the searches' cutoff, in our DFT code, 15 runs (106 atoms): 655 to 3,243 s each on one H100.", "searches for saddles and their ends with a learned potential, and not DFT, 10 runs (106 atoms): 424 to 750 s each on one shared H100.", "saddles from proposed paths, in r²SCAN at the searches' cutoff, in our DFT code, 5 runs (106 atoms): 272 to 568 s each on one H100.", "bands that could complete a lower chain, in r²SCAN at the searches' cutoff, in our DFT code, 4 runs (106 atoms): 60 to 102 s each on one H100.", "single points in r²SCAN, with the search for lower states, in our DFT code, 14 runs (105 to 106 atoms): 99 to 1,281 s each on 8 vCPUs (AMD EPYC 9755, Intel Xeon, Intel Xeon 6975P-C).", "single points in r²SCAN, then r²SCAN+rVV10, then PBEsol, with the search for lower states, in our DFT code, 7 runs (106 atoms): 170 to 390 s each on 8 vCPUs (AMD EPYC 9755, Intel Xeon 6975P-C, Intel Xeon Platinum 8488C).", "single points in HSE06, then DD-PBE0, with the search for lower states, in our DFT code, 7 runs (106 atoms): 28 to 43 s each on one H100.", "relaxations of the film with the guest taken out, in r²SCAN at the searches' cutoff, in our DFT code, 5 runs (105 atoms): 218 to 633 s each on 4 vCPUs (AMD EPYC, AMD EPYC 9755)."]}